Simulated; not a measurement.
{"formula": "SrCaSe2", "space_group": "P4/nmm", "property": "point defect", "of": {"defect": "Ca on Sr's site"}, "method": {"name": "HSE06 supercell at one k-point, with the atoms held where r²SCAN+rVV10 left them after a search in PBEsol, and corrected for its size", "program": "VASP 6.6.1, with our DFT code for the band gap and the permittivities, and pydefect 0.10.1 for the correction"}, "notes": ["Charges from +2 to −2 were calculated, in a supercell of 48 atoms whose images lie 9.6 Å apart. There, at one mean-value k-point, away from Γ, VASP relaxed 17 defect structures with PBEsol, and then, with r²SCAN+rVV10, the best at each charge that the defect held. A relaxation stops, often at its first step in the second functional, once it is predicted to gain under 4 meV more in the first or 8 meV in the second, and that gain is counted. One that runs out of steps may have up to 50 meV left. The size correction (after Kumagai and Oba) uses a static permittivity of 10.7 to 11.3 by axis.", "VASP then ran HSE06 on one of the defect's structures and on the perfect cell, with the atoms held. Those are the states that were stable in r²SCAN or might become so, and the hybrid hasn't tested any other charge. The valence-band top is the perfect cell's highest level, moved by r²SCAN's step from its k-point to the true top, and the gap of 3.0 eV is HSE06's by our DFT code.", "An electron that might trap itself beside it wasn't sought. Only the nearest neighbours are listed, so longer bonds may be left out.", "The remaining notes are on the crystal's structure and ground state.", "The gap in r²SCAN+rVV10 is typically 20 to 30% too narrow, by our tests."], "caution": "Some of these results are doubtful; see the notes after them.", "values": {"host_band_gap_eV": 2.99, "stable_charges": [0], "transition_levels": []}, "structure": {"origin_choice": 2, "cell": {"a": 4.31, "c": 12.135}, "sites": [["Sr", "2c", 0.25, 0.25, 0.1284], ["Ca", "2c", 0.25, 0.25, 0.6216], ["Se", "2c", 0.25, 0.25, 0.3809], ["Se", "2c", 0.25, 0.25, 0.8688]], "relaxed_in": "r²SCAN+rVV10", "starting_structure": "a calculated one from the Open Quantum Materials Database"}, "ground_state": {"method": "r²SCAN+rVV10", "program": "our DFT code", "energy_above_hull_meV_per_atom": 20, "magnetic_order": "none"}, "notes_on_the_results": {"notes": ["The defect is neutral at every Fermi level, with no level found in the gap. No positive state was found to be stable in the gap. No negative state was found to be stable in the gap.", "Counting from the valence-band top, the study from r²SCAN+rVV10's energies, in the same gap, has no level in the gap.", "At a charge of 0, it has 6 Se at 2.97 to 3.09 Å, where Sr had 6 Se at 3.05 to 3.15 Å.", "HSE06 often makes so wide a gap too narrow, by a few tenths of an eV or, in the widest, by over 2 eV, so levels may lie further from one edge or both than is given, and one just inside the true gap may be missed.", "The remaining notes are on the crystal's structure and ground state.", "Another structure of this formula, one from Alexandria in space group R-3m, lies 10 meV per atom below the crystal."], "on_the_method": {"known_error": "This sort of defect wasn't checked systematically, but donors' levels deeper than 0.1 eV were 0.3 eV from measured ones on average, and anion vacancies' 0.5 eV."}}, "run_times": {"this_property": ["Our DFT code, r²SCAN single point, 2 runs (8 atoms): 6 s (50 k-points) and 8 s (243 k-points) on 4 vCPUs (AMD EPYC).", "Our DFT code, r²SCAN single point with band energies, 4 runs (8 atoms): from 6 s (50 k-points, bands at 5 k-points) to 13 s (50 k-points, bands at 40 k-points) on 4 vCPUs (AMD EPYC), summing to 35 s.", "Our DFT code, HSE06 single point with band energies (8 atoms, 50 k-points, bands at 2 k-points): 43 s on 16 vCPUs (AMD EPYC).", "Our DFT code, r²SCAN DFPT Γ-point phonons, permittivity and Born charges with their ground state (8 atoms, 100 k-points, further k-points of its own for the field's response): 31 s on 16 vCPUs (AMD EPYC).", "pydefect, finite-size charge corrections, 18 runs: 2 to 3 s each on 4 vCPUs, summing to 39 s.", "Its runs, timed or not, include those on the perfect crystal, and the semilocal search for the defect's structures."]}}